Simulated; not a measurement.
{"formula": "YCrMoO6", "space_group": "P-31c", "property": "electric field gradients and quadrupole couplings", "method": {"name": "r²SCAN+U (U = 1 eV on Cr and 2.7 eV on Mo)", "program": "dft", "known_error": "In our tests on 74 crystals, none a known magnet or with a U, 83 quadrupole couplings lay typically 10% from the measured ones, but small ones can be far off, and in four salts with nearly degenerate d orbitals Fe's Mössbauer splittings were mostly 1.6 to 3 times too large."}, "notes": ["The gradients are for atoms at rest. Vzz is the tensor's principal value of largest size. A coupling is the size of eQVzz/h, for the isotope's tabulated quadrupole moment Q (Stone, IAEA, INDC(NDS)-0833, 2021).", "The gradients are those of the magnetic state, whose order, uneven filling of the orbitals or slight distortion can give a site a gradient or an asymmetry that the structure's symmetry forbids. Where it makes a site's atoms differ, the largest is given. An NQR line leaves out the hyperfine field of that order, which would split it.", "The remaining notes are on the crystal's structure and ground state.", "In our tests on oxides, the gap in r²SCAN with a U missed measured ones by 0.5 eV on average, and was about as often too wide as too narrow.", "r²SCAN+U can choose the wrong magnetic order, or give one to a crystal that really has none."], "caution": "Some of these results are doubtful; see the notes after them.", "structure": {"cell": {"a": 5.089, "c": 9.707}, "sites": [["Y", "2b", 0, 0, 0], ["Cr", "2c", "1/3", "2/3", 0.25], ["Mo", "2d", "2/3", "1/3", 0.25], ["O", "12i", 0.009, 0.366, 0.6404]], "relaxed_in": "r²SCAN+U (U = 1 eV on Cr and 2.7 eV on Mo)", "starting_structure": "a calculated one from the Open Quantum Materials Database"}, "values": {"sites": {"Y": {"Vzz_1e21_V_per_m2": -1.93, "asymmetry": 0.0}, "Cr": {"Vzz_1e21_V_per_m2": -0.154, "asymmetry": 0.0, "isotope": "53Cr", "quadrupole_coupling_size_MHz": 0.559, "highest_NQR_line_MHz": 0.279}, "Mo": {"Vzz_1e21_V_per_m2": 3.2, "asymmetry": 0.0, "isotope": "95Mo", "quadrupole_coupling_size_MHz": 1.7, "highest_NQR_line_MHz": 0.511}, "O": {"Vzz_1e21_V_per_m2": -1.99, "asymmetry": 0.86, "Vzz_axis": "at 63° to its shortest bond (to Mo)", "isotope": "17O", "quadrupole_coupling_size_MHz": 1.23, "highest_NQR_line_MHz": 0.333}}}, "ground_state": {"method": "r²SCAN+U", "program": "dft", "energy_above_hull_meV_per_atom": 47, "magnetic_order": "ferromagnetic", "kind_of_order_is_decided_in_this_method": false}, "notes_on_the_results": {"notes": ["By Löwdin's projections, O's p orbital along the axis of Vzz holds 1.68 electrons, and the two across it 1.63 each on average. These counts move charge from anions to cations, so they compare only between sites with like neighbours, and to about 0.03 electron. In our tests an imbalance of under 0.2 electron followed the gradient poorly.", "Where the asymmetry is near 1, Vzz's sign and axis say little.", "The remaining notes are on the crystal's structure and ground state.", "The magnetic order is undecided, since the lowest states are too close to rank with confidence.", "The gap depends on the order: in r²SCAN+U and on the same k-points, another state, with opposed spins and no net moment, has a gap that is 0.12 eV wider."]}, "run_times": {"this_property": ["r²SCAN+U single point with electric field gradients (18 atoms, 256 k-points, spin-polarised): 16 s on 16 vCPUs (AMD EPYC).", "r²SCAN+U single point (18 atoms, 256 k-points, spin-polarised): 20 s on 16 vCPUs (AMD EPYC).", "Together these used 9.6 vCPU-minutes."]}}